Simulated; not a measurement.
{"formula": "Rb2PbCl4", "space_group": "Pbam", "property": "electric field gradients and quadrupole couplings", "method": {"name": "r²SCAN+rVV10", "program": "dft", "known_error": "In our tests on 74 crystals, 83 quadrupole couplings of various elements lay typically 10% from the measured ones, and within 25% four times in five, though small ones can be far off."}, "notes": ["The gradients are for atoms at rest. Vzz is the tensor's principal value of largest size. A coupling is the size of eQVzz/h, for the isotope's tabulated quadrupole moment Q (Stone, IAEA, INDC(NDS)-0833, 2021). A site's number counts its element's sites in the structure's order.", "Spin–orbit coupling is left out, which can move the gradients at and beside Pb. In our tests it moved some heavy elements' by next to nothing, and Bi's in Bi₂Se₃ by over half.", "We haven't compared a gradient at Pb with measurement, so the known error doesn't cover it.", "The remaining notes are on the crystal's structure and ground state.", "Without spin–orbit coupling, the gap in r²SCAN+rVV10 of a halide of Tl or Pb is typically about 10% too narrow.", "With spin–orbit coupling a gap in r²SCAN+rVV10 is usually too narrow, so it needn't be nearer the real one than the gap without."], "caution": "Some of these results are doubtful; see the notes after them.", "values": {"sites": {"Rb": {"Vzz_1e21_V_per_m2": -2.68, "asymmetry": 0.94, "isotope": "87Rb", "quadrupole_coupling_size_MHz": 8.65, "highest_NQR_line_MHz": 4.92}, "Pb": {"Vzz_1e21_V_per_m2": -14.5, "asymmetry": 0.82}, "Cl1": {"Vzz_1e21_V_per_m2": -4.16, "asymmetry": 0.64, "Vzz_axis": "at 85° to its shortest bond (to Pb)", "isotope": "35Cl", "quadrupole_coupling_size_MHz": 8.21, "highest_NQR_line_MHz": 4.38}, "Cl2": {"Vzz_1e21_V_per_m2": 3.94, "asymmetry": 0.17, "Vzz_axis": "towards a neighbouring Pb", "isotope": "35Cl", "quadrupole_coupling_size_MHz": 7.79, "highest_NQR_line_MHz": 3.91}}}, "structure": {"cell": {"a": 8.088, "b": 12.731, "c": 4.514}, "sites": [["Rb", "4g", 0.0803, 0.3191, 0], ["Pb", "2b", 0, 0, 0.5], ["Cl", "4g", 0.2207, 0.0525, 0], ["Cl", "4h", 0.1393, 0.7951, 0.5]], "relaxed_in": "r²SCAN+rVV10", "starting_structure": "a calculated one from the Alexandria database"}, "ground_state": {"method": "r²SCAN+rVV10", "program": "dft", "energy_above_hull_meV_per_atom": 18, "magnetic_order": "none"}, "notes_on_the_results": {"notes": ["By Löwdin's projections, Cl1's p orbital along the axis of Vzz holds 1.94 electrons, and the two across it 1.83 each on average; Cl2's p orbital along the axis of Vzz holds 1.82 electrons, and the two across it 1.93 each on average. These counts move charge from anions to cations, so they compare only between sites with like neighbours, and to about 0.03 electron. In our tests an imbalance of under 0.2 electron followed the gradient poorly.", "Where the asymmetry is near 1, Vzz's sign and axis say little."]}, "run_times": {"this_property": ["r²SCAN+rVV10 single point with electric field gradients (14 atoms, 96 k-points): 13 s on 16 vCPUs (Intel Xeon).", "r²SCAN+rVV10 single point (14 atoms, 96 k-points): 15 s on 16 vCPUs (Intel Xeon).", "Together these used 7.5 vCPU-minutes."]}}